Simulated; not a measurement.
{"formula": "Li4Y3NpTe8", "space_group": "R-3m", "property": "effective masses", "method": {"name": "r²SCAN+rVV10 without spin–orbit coupling or phonons, as the bare bands' conductivity masses, averaged over each edge's carriers at 300 K", "program": "The DFT code and BoltzTraP2 26.3.1", "known_error": "We have no test on magnets or on f bands, whose masses depend strongly on the functional."}, "notes": ["A carrier's mass is the harmonic mean over directions.", "The distance to the next band is the least at one k-point, among the states within 0.1 eV of the edge.", "A density-of-states mass is that of one band with both spins which would hold as many carriers.", "Spin–orbit coupling splits a degenerate valence top, and can make the holes' density-of-states mass lighter.", "The moments are held in their order, which a real crystal may have lost at 300 K. Another order, even of nearly the same energy, can halve or double a heavy mass.", "The calculated cell is nearly 4 copies of a smaller one. That folds the bands, so the next band can be the same one, brought from another wavevector.", "In reality an actinide's 5f bands are much changed by spin–orbit coupling and by correlation, which are left out, so the figures for any edge that is made of them are only a rough guide.", "The remaining notes are on the crystal's structure and ground state.", "A partly filled 5f shell has several states in r²SCAN, and a calculation can end in one that is up to 0.1 eV per atom above the lowest, with another gap and another ranking of the magnetic orders.", "The ground state's moments on neptunium are the spins alone, without the orbital moments that spin–orbit coupling brings. The real moments on neptunium, and their order, may be quite different, or they may vanish.", "With moments on an open 5f shell, the gap in r²SCAN+rVV10 was typically one to two thirds of HSE06's in our tests, both without spin–orbit coupling, which may narrow them.", "With spin–orbit coupling a gap in r²SCAN+rVV10 is usually too narrow, so it needn't be nearer the real one than the gap without.", "r²SCAN+rVV10 can choose the wrong magnetic order, or give one to a crystal that really has none."], "caution": "Some of these results are doubtful; see the notes after them.", "values": {"electron_mass_mₑ": 0.4, "electron_masses_by_direction_mₑ": {"in the ab plane": 0.35, "along c": 0.52}, "electron_density_of_states_mass_mₑ": 0.62, "effective_density_of_conduction_states_at_300_K_per_cm3": 1.2e+19, "distance_to_the_next_conduction_band_of_its_spin_eV": 0.0, "distance_to_the_conduction_bottom_of_the_other_spin_eV": 0.13, "hole_mass_mₑ": 0.6, "hole_masses_by_direction_mₑ": {"in the ab plane": 0.41, "along c": 8.3}, "hole_density_of_states_mass_mₑ": 1.5, "effective_density_of_valence_states_at_300_K_per_cm3": 4.4e+19, "distance_to_the_next_valence_band_of_its_spin_eV": 0.0, "distance_to_the_valence_top_of_the_other_spin_eV": 0.57}, "structure": {"cell": {"a": 8.71, "c": 21.026}, "sites": [["Li", "3a", 0, 0, 0], ["Li", "9e", 0.5, 0, 0], ["Y", "9d", 0.5, 0, 0.5], ["Np", "3b", 0, 0, 0.5], ["Te", "6c", 0, 0, 0.2516], ["Te", "18h", 0.1637, 0.8363, 0.0809]], "relaxed_in": "r²SCAN+rVV10", "starting_structure": "a calculated one from the Alexandria database"}, "ground_state": {"method": "r²SCAN+rVV10", "program": "dft", "energy_above_hull_meV_per_atom": 2, "magnetic_order": "ferromagnetic", "kind_of_order_is_decided_in_this_method": false}, "notes_on_the_results": {"notes": ["Spin–orbit coupling, which is left out, takes much of r²SCAN+rVV10's gap, so the real masses may be far from these, and even several times lighter.", "Two bands of one spin meet at the conduction bottom, to within 5 meV.", "Two bands of one spin meet at the valence top, to within 5 meV.", "The gap of these bands, 0.72 eV, is well under HSE06's, 1.22, so their edges may be other states than the real ones, or have other shapes.", "The remaining notes are on the crystal's structure and ground state.", "The magnetic order is undecided, since the states that were compared may fill their orbitals differently."]}, "run_times": {"this_property": ["r²SCAN+rVV10 single point with band energies, 6 runs (16 atoms, 128 k-points, spin-polarised): from 55 s (bands at 116 k-points) to 3.7 min (bands at 320 k-points) on 16 vCPUs, summing to 10 min.", "BoltzTraP2, band interpolation and Boltzmann transport (16 atoms, 9 bands, 601 irreducible k-points): 9 s on 4 vCPUs (Intel Xeon).", "Together these used 2.7 vCPU-hours."]}}